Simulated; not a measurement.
{"fragment": "Cl", "formula": "Cl", "face": "CoSi(100)", "about": "Part of a network of reactions for the thermal atomic layer deposition of CoSi on itself. The slab was cut from the crystal at rev-vdW-DF2's lattice (a = 4.419 Å), and is 7.5 Å thick, with its lowest 50% of atoms held and Co and Si outermost. In rev-vdW-DF2 it had the lowest surface energy, by only 1 to 3%, of 29 endings of 6 low-index faces that aren't polar, each in its smallest cell, at chemical potentials midway between those of the film's equilibria with its two neighbouring solids. In rev-vdW-DF2's tests of this slab with Cl, CO and an adatom, a finer k-mesh than the energies' moved an energy of adsorption by up to 0.008 eV (0.5%), a wider cell (where the site was the same) by 0.005 eV (0.3%), and more held layers by 0.01 eV (0.7%), where the percentages are of those energies' mean size. The clean slab has no moment in rev-vdW-DF2, but r²SCAN+rVV10 has a magnetic state that is 20 meV an atom lower, which isn't used.", "method": "Plane-wave PAW DFT. rev-vdW-DF2 made the structures and vibrations, from starts that learned potentials proposed, and r²SCAN+rVV10, optB88-vdW and RPBE are single points on those structures. optB88-vdW is close kin to rev-vdW-DF2, so their agreement shows little, and RPBE has no dispersion, so it binds large fragments too weakly. A star marks what is adsorbed. Each fragment is alone in its cell on a clean face, where a film that grows is crowded and rough. Energies are electronic, with no zero-point energy unless they say so. The slab is Co48Si48, with its lowest 48 atoms held, in a cell of 1.17 nm² by 22.5 Å, with a dipole correction. Its k-mesh is 2×2 shifted for structures and 3×3 for energies, which are extrapolated from a Gaussian smearing of 0.2 eV. Each energy had a search for lower electronic states. rev-vdW-DF2's also tested for a magnet, and the other methods have spin only where it found one. Free molecules and solids were relaxed in rev-vdW-DF2 too, in cells and meshes of their own, and each method has one cutoff for them and the slab. Atoms count as bonded within 1.22 times the sum of their covalent radii plus 0.1 Å, and hollows of different stacking aren't told apart. Wavenumbers are with the slab held still, so by the reduced mass the stretch of a bond to one of its atoms is too low, by up to about half where that atom is much the lighter.", "search": "The learned potential PET-MAD relaxed 32 starts, which were made by docking it at random sites. Another learned potential relaxed 48 more starts. DFT relaxed 3 of the proposed structures.", "known_errors": ["Against 9 binding energies of H, O and small molecules on Ru, Rh and Ir, derived from measurements, the mean absolute error was 0.33 eV (29% of the mean size) in rev-vdW-DF2, 0.49 (43%) in r²SCAN+rVV10, 0.33 (29%) in optB88-vdW and 0.29 (25%) in RPBE. In rev-vdW-DF2, all of them were too strong. RPBE's error is mostly that of NH₃ and two alkanes, which it binds too weakly or not at all. In rev-vdW-DF2, 7 differences between them of over 0.2 eV (0.61 on average) were 25% off, and 100% had the right sign. So rev-vdW-DF2 missed our pass mark (0.2 eV and 25%, with differences under 50% off and 85% right in sign). Trends between faces are barely tested. No measured case had a halogen, a precursor or a large ligand, or was on Mo or a compound.", "A random 75 early fragments were searched again, about three times as hard and from another seed. In rev-vdW-DF2 that found a state over 0.1 eV lower (3% of a mean formation energy) in 6 of them, by at most 0.8 eV. The larger ones among them had had about 50 to 65 starts on PET-MAD, where later ones have 112."], "adsorption_energy_eV": {"reaction": "Cl(g) → Cl*", "unpaired_electrons_in_the_gas": 1, "rev-vdW-DF2": -3.45, "r²SCAN+rVV10": -3.55, "optB88-vdW": -3.41, "RPBE": -3.01, "range": "0.54 eV, 16% of their mean size (0.14 eV without RPBE)", "signs": "agree"}, "formation_energy_eV": {"reaction": "HCl(g) → Cl* + 0.5 H2(g)", "rev-vdW-DF2": -1.17, "r²SCAN+rVV10": -1.28, "optB88-vdW": -1.21, "RPBE": -0.81, "range": "0.47 eV, 42% of their mean size (0.11 eV without RPBE)", "signs": "agree"}, "desorption": {"about": "Whole, by detailed balance with an ideal gas, assuming that every collision sticks with no barrier, on 15 sites a nm². It may react sooner. The adsorbate's atoms vibrate harmonically on a rigid slab, with imaginary modes and those under 50 cm⁻¹ raised to that, which understates the entropy of what is loosely bound.", "°C": [200, 300, 400], "rev-vdW-DF2_zero_point_change_on_adsorbing_eV": 0.03, "free_energy_of_adsorption_at_10_Pa_eV": {"rev-vdW-DF2": [-2.46, -2.25, -2.05], "r²SCAN+rVV10": [-2.55, -2.35, -2.15], "optB88-vdW": [-2.42, -2.21, -2.01], "RPBE": [-2.02, -1.81, -1.61]}, "log10_rate_constant_per_s": {"rev-vdW-DF2": [-22.1, -15.7, -11.3], "r²SCAN+rVV10": [-23.1, -16.6, -12.0], "optB88-vdW": [-21.6, -15.4, -11.0], "RPBE": [-17.4, -11.8, -8.0], "range": [5.7, 4.8, 4.0], "range_without_RPBE": [1.5, 1.2, 1.0]}}, "in_rev-vdW-DF2": {"bonded": "Cl to 1 Co and 1 Si", "bonds_to_the_slab_Å": {"Cl1–Si(s)": [2.25], "Cl1–Co(s)": [2.38]}, "bader_charge_e": -0.65, "work_function_eV": {"clean": 4.79, "with_it": 4.94}, "d_band_centre_of_the_bonded_atoms_when_clean_eV": -1.05, "largest_move_of_a_slab_atom_Å": 0.08, "wavenumbers_cm-1": "85 116 245", "poses_and_their_eV_above_it_on_the_structures_mesh": [["Cl to 1 Co and 1 Si", 0.0], ["Cl to 1 Co and 1 Si", 0.03]], "structure_Å": "Cl1 0.00 0.00 1.98; Si(s) 0.73 -0.89 0.05; Co(s) -0.36 1.28 0.00"}, "run_times": ["a search for a fragment's poses with the learned potential PET-MAD (97 atoms): 96 s on 16 vCPUs (AMD EPYC).", "relaxations with a learned potential, and not DFT (97 atoms): 6 s on one shared H100.", "rev-vdW-DF2 relaxation of a slab, 4 runs (96 to 97 atoms): 26 to 92 s each on 16 vCPUs (AMD EPYC).", "rev-vdW-DF2 single point on a slab, with a search for lower electronic states, 3 runs (96 to 97 atoms): 20 to 505 s each on 16 vCPUs (AMD EPYC).", "r²SCAN+rVV10 single point on a slab, with a search for lower electronic states, 2 runs (96 to 97 atoms): 140 to 215 s each on 16 vCPUs (AMD EPYC).", "optB88-vdW single point on a slab, with a search for lower electronic states, 2 runs (96 to 97 atoms): 38 to 61 s each on 16 vCPUs (AMD EPYC).", "RPBE single point on a slab, with a search for lower electronic states, 2 runs (96 to 97 atoms): 33 to 64 s each on 16 vCPUs (AMD EPYC).", "rev-vdW-DF2 force constants of an adsorbate by finite differences in the DFT code (97 atoms): 121 s on 16 vCPUs (AMD EPYC)."]}